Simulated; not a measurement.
{"formula": "Pd3Pt2Ag", "space_group": "P4/mmm", "property": "magnetic ordering temperature, exchange couplings and magnons", "method": {"name": "r²SCAN linear response, with a classical Monte Carlo", "program": "The DFT code and UppASD 6.0.2"}, "notes": ["The spins are turned slightly, with all the electrons free to relax, and the energy is mapped on E = −Σ J e·e over pairs of unit vectors, so a positive J favours parallel spins.", "The Curie–Weiss temperature is much rougher than an ordering temperature, and can have the wrong sign where couplings compete.", "A coupling's neighbours are the number of such pairs that an atom of its first site has, on average.", "An element's sites are numbered as they come in the structure.", "The values leave out spin–orbit coupling."], "caution": "Some of these results are doubtful; see the notes after them.", "structure": {"cell": {"a": 2.774, "c": 11.987}, "sites": [["Pd", "1a", 0, 0, 0], ["Pd", "2g", 0, 0, 0.3276], ["Pt", "2h", 0.5, 0.5, 0.1632], ["Ag", "1d", 0.5, 0.5, 0.5]], "relaxed_in": "r²SCAN", "starting_structure": "a calculated one from the Alexandria database"}, "values": {"curie_temperature_K": 196, "mean_field_temperature_K": 276, "curie_weiss_temperature_K": 273, "model_keeps_the_order": true, "magnon_bandwidth_meV": 531, "mean_spins_with_what_they_induce_μB": {"Pd1": 0.43, "Pt": 0.47}, "chief_couplings": [{"pair": "Pd1–Pt", "distance_Å": 2.77, "neighbours": 8, "J_meV": 9.1}, {"pair": "Pd1–Pt", "distance_Å": 4.8, "neighbours": 16, "J_meV": 0.5}, {"pair": "Pd1–Pt", "distance_Å": 12.27, "neighbours": 16, "J_meV": 0.04}, {"pair": "Pd1–Pd1", "distance_Å": 2.77, "neighbours": 4, "J_meV": -1.6}, {"pair": "Pd1–Pd1", "distance_Å": 3.92, "neighbours": 4, "J_meV": 0.19}, {"pair": "Pd1–Pd1", "distance_Å": 5.55, "neighbours": 4, "J_meV": 1.4}, {"pair": "Pt–Pt", "distance_Å": 2.77, "neighbours": 4, "J_meV": 5.1}, {"pair": "Pt–Pt", "distance_Å": 3.92, "neighbours": 1, "J_meV": 3.0}, {"pair": "Pt–Pt", "distance_Å": 3.92, "neighbours": 4, "J_meV": 0.4}, {"pair": "Pt–Pt", "distance_Å": 5.55, "neighbours": 4, "J_meV": 1.5}, {"pair": "Pt–Pt", "distance_Å": 5.55, "neighbours": 4, "J_meV": 0.1}]}, "ground_state": {"method": "r²SCAN", "program": "dft", "energy_above_hull_meV_per_atom": 20, "magnetic_order": "ferromagnetic", "kind_of_order_is_decided_in_this_method": false}, "notes_on_the_results": {"notes": ["In this calculation it is a metal. The moment on Pd2 (0.17 μB) counts as induced, and not as a spin. Induced moments are by Hirshfeld's partitioning.", "All of one atom's couplings add up to: Pd1 +78.2, Pt +67.7 meV. The model fades them out between 12 and 24 Å, and each sum is of the faded ones, though the chief couplings are given whole.", "In the model this order is stable against every small turn, so no spiral, canting or other order lies lower.", "Moments this small change their size as they turn, which the model leaves out, so the temperatures may be wrong by a factor of two or more.", "The magnons are from linear spin-wave theory without anisotropy, and the stiffness D of ħω = Dq² is 410 meV Å², the geometric mean of three principal values that run from 340 to 450. That is an exchange stiffness A of 2.4 pJ/m. But the long waves depend too much on distant couplings for that to be given as a value. The higher magnons would be broadened by the electrons' spin flips. The model holds these small moments at a fixed size, so its magnons may be far off.", "The response is on a k-mesh of 972 points, with a smearing of 0.1 eV.", "A metal's distant couplings converge slowly. In our test on 142 metals of up to 16 atoms, by the force theorem, a k-mesh 1.5 times as fine, with the couplings faded out by 36 Å, changed the mean-field temperature by a median 1%. It changed those stiffnesses and magnon speeds that we would give as values by a median 3%, and one in ten by over 14%, and it reversed the order's stability against small turns in 9 of the metals.", "The remaining notes are on the crystal's structure and ground state.", "The magnetic order is undecided, since the lowest states are too close to rank with confidence. DFT often gives a metal weak moments that the real one lacks, so this one's may not be real.", "Spin–orbit coupling takes the ground state's largest spin moment from 0.42 to 0.13 μB."]}, "run_times": {"this_property": ["r²SCAN single point (6 atoms, 196 k-points, spin-polarised, light settings): 8 s on 4 vCPUs (AMD EPYC).", "r²SCAN single point with exchange couplings (6 atoms, 972 k-points, spin-polarised): 13 min on 8 vCPUs (Intel Xeon).", "UppASD, classical Heisenberg Monte Carlo temperature scan with the model's ground state and spin waves (3 spins and 2,762 couplings per cell, supercells of some thousands of spins): 8.8 min on 4 vCPUs (AMD EPYC).", "Together these used 2.3 vCPU-hours."]}}